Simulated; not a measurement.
{"formula": "Cs2PdBr2Cl2", "space_group": "Cmmm", "property": "spin–orbit splittings at the band edges", "method": {"name": "r²SCAN with spin–orbit coupling", "program": "dft", "known_error": "In our tests on 11 semiconductors with no atom heavier than tellurium, r²SCAN's split-off energies were typically 5% under the measured ones (in Carrier and Wei, arXiv:cond-mat/0403409), while its gaps are usually too narrow, and its spin splittings have had only one test against measurement (Sakano et al., arXiv:1205.3005)."}, "notes": ["The bands, and so the gap, were made self-consistent with spin–orbit coupling, with no atom moved.", "The crystal has an inversion, which with time reversal keeps every level twofold, so no band's spins are split.", "Coordinates of k are in the reciprocal axes of the conventional cell.", "The remaining notes are on the crystal's structure and ground state.", "In our tests on compounds of Rh, Ir, Pd, Pt or Au with oxygen or a halogen, the gap in r²SCAN+rVV10 was typically 30 to 50% narrower than HSE06's, which may itself be too wide."], "structure": {"cell": {"a": 10.084, "b": 11.137, "c": 4.718}, "sites": [["Cs", "4e", 0.25, 0.25, 0], ["Pd", "2c", 0.5, 0, 0.5], ["Br", "4h", 0.2559, 0, 0.5], ["Cl", "4j", 0, 0.2918, 0.5]], "relaxed_in": "r²SCAN+rVV10", "starting_structure": "a calculated one, made by putting other elements into a structure from the Materials Project or the Crystallography Open Database and relaxing it with the learned potential PET-OMat"}, "values": {"r²SCAN_gap_without_the_coupling_eV": 1.73, "r²SCAN_gap_with_the_coupling_eV": 1.64, "valence_top_at": "zone-boundary point k = (0, 1, 0)", "conduction_bottom_at": "zone-boundary point k = (0, 1, 0)", "valence_spin_splitting_meV": 0, "valence_spin_splitting_coefficient_α_eV_Å": 0, "conduction_spin_splitting_meV": 0, "conduction_spin_splitting_coefficient_α_eV_Å": 0}, "ground_state": {"method": "r²SCAN+rVV10", "program": "dft", "energy_above_hull_meV_per_atom": 15, "magnetic_order": "none"}, "notes_on_the_results": {"notes": ["Without the coupling, the valence edge at the zone-boundary point k = (0, 1, 0) has three levels within 214 meV. With it, the second pair of levels there lies 207 meV lower than the first, and the third 385 meV lower. The closest fit to one threefold level has a split-off energy of 239 meV. That doesn't count as a value, since the fit misses one of the levels by 35 meV.", "Without the coupling, the conduction edge isn't a threefold level that lies clear of the other bands, so it gets no split-off energy."]}, "run_times": {"this_property": ["r²SCAN single point, 2 runs (7 atoms): 7 s (45 k-points) and 7 s (144 k-points) on 4 vCPUs (AMD EPYC).", "r²SCAN single point with band energies, 2 runs (7 atoms, 45 k-points): 4 s (bands at 4 k-points) and 7 s (bands at 46 k-points) on 4 vCPUs (AMD EPYC).", "r²SCAN+SOC single point with band energies (7 atoms, 45 k-points, with a search for the band edges over many further k-points): 9 s on 16 vCPUs (AMD EPYC).", "Together these used 4.1 vCPU-minutes."]}}